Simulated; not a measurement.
{"formula": "Nb2RhPd6", "space_group": "C2/m", "property": "relaxed structure and formation energy", "method": {"name": "r²SCAN", "program": "dft", "known_error": "On alloys and other crystals with few anions or none in our tests, it missed measured formation enthalpies by 0.05 eV per atom and volumes by 1.5% on average. Its competing phases and elements may have used any of our builds. Put on one zero, their energies agreed within 0.13 meV per atom in nine of ten, but about one magnetic run in fifty ended in another state."}, "notes": ["A learned potential took the relaxation's first steps, and DFT finished it. No distortion of lower symmetry was looked for, except any that an order of spins or orbitals brings, so the crystal may be unstable against one.", "The hull is built from a list of measured and predicted phases of these elements, in the same method. Most of those were relaxed by a learned potential and then loosely by DFT, which in a few left the potential's cell as it was.", "In our tests the cohesive energies of 22 transition metals missed by 0.4 eV per atom on average, and a compound carries its elements' errors in proportion.", "The states at the Fermi level are averaged over about 0.1 eV.", "A label such as Pd1 counts that element's sites, in the structure's order.", "The formation energy is relative to bcc Nb, fcc Rh and fcc Pd (ferromagnetic in r²SCAN, unlike the real metal; the moments lower that metal by about 10 meV per Pd atom).", "Our list of phases has no other structure of this formula, so none was compared."], "structure": {"cell": {"a": 11.984, "b": 3.851, "c": 6.267, "beta": 108.63}, "sites": [["Nb", "4i", 0.442, 0, 0.6866], ["Rh", "2a", 0, 0, 0], ["Pd", "4i", 0.1049, 0, 0.6627], ["Pd", "4i", 0.22, 0, 0.3361], ["Pd", "4i", 0.3346, 0, 0.9997]], "relaxed_in": "r²SCAN", "before_relaxation": {"source": "a calculated one from the Alexandria database", "space_group": "C2/m", "cell": {"a": 12.08, "b": 3.891, "c": 6.318, "beta": 108.57}, "sites": [["Nb", "4i", 0.4421, 0, 0.6848], ["Rh", "2a", 0, 0, 0], ["Pd", "4i", 0.1048, 0, 0.6626], ["Pd", "4i", 0.2202, 0, 0.336], ["Pd", "4i", 0.3348, 0, 0.9999]]}}, "values": {"formation_energy_eV_per_atom": -0.38, "energy_above_hull_meV_per_atom": 54, "cohesive_energy_eV_per_atom": 5.15, "band_gap_eV": 0.0, "states_at_fermi_level_per_eV_per_atom": 0.58, "unenhanced_sommerfeld_coefficient_mJ_per_K2_per_mol_of_atoms": 1.38, "density_g_per_cm3": 11.24, "volume_Å3_per_atom": 15.23, "magnetic_order": "none", "dimensions_of_bonding": 3, "is_polar": false, "nearest_neighbours_Å": {"Nb–Pd": 2.67, "Nb–Rh": 2.68, "Pd–Pd": 2.68}, "neighbours": {"Nb": "9 Pd at 2.67 to 2.86 Å, 2 Rh at 2.68 Å and 1 Nb at 3.08 Å [cuboctahedron]", "Rh": "4 Nb at 2.68 Å and 8 Pd (4 at 2.76, 2 at 2.78 and 2 at 2.80 Å) [cuboctahedron]", "Pd1": "7 Pd at 2.68 to 2.88 Å, 4 Nb (2 at 2.78 and 2 at 2.83 Å) and 1 Rh at 2.78 Å [cuboctahedron]", "Pd2": "3 Nb (2 at 2.71 and 1 at 2.86 Å), 8 Pd at 2.74 to 2.86 Å and 1 Rh at 2.80 Å [cuboctahedron]", "Pd3": "2 Nb at 2.67 and 2.77 Å, 2 Rh at 2.76 Å and 8 Pd at 2.77 to 2.88 Å [cuboctahedron]"}, "shortest_distances_of_other_pairs_Å": {"Rh–Rh": 3.85}, "lowest_mixture_of_other_formulas": [{"formula": "NbPd3", "space_group": "Pmmn", "share_of_atoms": 0.518, "formation_energy_eV_per_atom": -0.442, "structure_is_from": "the Materials Project"}, {"formula": "NbPd5", "space_group": "Cmmm", "share_of_atoms": 0.333, "formation_energy_eV_per_atom": -0.357, "structure_is_from": "Alexandria"}, {"formula": "NbRh3", "space_group": "P6_3/mmc", "share_of_atoms": 0.148, "formation_energy_eV_per_atom": -0.582, "structure_is_from": "the Materials Project"}], "energy_above_that_mixture_meV_per_atom": 54}, "notes_on_the_results": {"notes": ["No lower state came from starting with parallel or opposed spins."]}, "run_times": {"relaxation_and_ground_state": ["The learned potential PET-MAD, first guess at the structure, which DFT may not use (9 atoms): 13 s on 4 vCPUs (AMD EPYC).", "r²SCAN single point, 4 runs (9 atoms): from 15 s (72 k-points, spin-polarised) to 27 s (288 k-points, light settings) on 4 vCPUs (Intel Xeon), summing to 89 s.", "r²SCAN single point, 9 runs: from 5 s (9 atoms, 243 k-points, spin-polarised, light settings) to 70 s (18 atoms, 144 k-points, spin-polarised, light settings) on 16 vCPUs, summing to 2.8 min.", "r²SCAN relaxation (9 atoms, 288 k-points, 5 steps): 9 s on 16 vCPUs (AMD EPYC).", "r²SCAN single point with band energies (9 atoms, 360 k-points, bands at 463 k-points): 33 s on 16 vCPUs (Intel Xeon).", "Together these used 63 vCPU-minutes."]}}